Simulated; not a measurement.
{"property": "XPS core-level shifts at a defect", "host": "Hf₀.₅Zr₀.₅O₂ in hafnia's polar orthorhombic form, with Hf and Zr in alternate (001) planes", "formula": "HfZrO4", "space_group": "Pc", "defect": "La on a site of Hf next to Ta on a site of Hf", "symbol": "La_Hf–Ta_Hf(0)", "charge": 0, "series": ["Core-level shifts of Ta in Hf₀.₅Zr₀.₅O₂ in hafnia's polar orthorhombic form, with Hf and Zr in alternate (001) planes", "Core-level shifts of the host's atoms around a guest on a site of Hf next to Ta on a site of Hf in Hf₀.₅Zr₀.₅O₂ in hafnia's polar orthorhombic form, with Hf and Zr in alternate (001) planes"], "method": "Every value is calculated by DFT, and not measured, in the plane-wave PAW program VASP 6.6.1. The cell has 144 sites, on a lattice from r²SCAN in our DFT code, with one mean-value k-point, a cutoff of 410 eV and the PAW files Hf_sv_GW, La, O, Ta_pv and Zr_sv. The start is the lowest state of this charge in an earlier search of many sites, shapes and spins, in r²SCAN and HSE06. Its relaxation is in the meta-GGA r²SCAN, as a closed shell. That state's bonds, charges and core levels are used to choose at most three atoms, within 5.5 Å of the defect. On that structure, r²SCAN, the screened hybrid HSE06 and the GGA PBEsol give each one's binding energy as the difference of two total energies (ΔSCF), without and with a whole core hole. Its electron leaves the cell, the valence electrons relax, and the atoms and the other core electrons are held. The hole has no spin, and there is no spin–orbit coupling. Such an energy holds a constant of the PAW file, so only its shift is given, from a reference in the same supercell. Our own code aligns each cell with the perfect one by its far atoms' core levels, and takes out the potential of a charged defect's images, as Kumagai and Oba's point charges (Phys. Rev. B 89, 195205) in the crystal's calculated static permittivity. Bader charges are from critic2, with the smooth valence density summed in the whole density's basins, so they can differ from all-electron ones. The warm-ups start from neutral atoms' density, which in a charged cell draws a harmless warning from VASP's mixer (BRMIX).", "definitions": "A positive shift is to a higher binding energy. It's that between two peaks of one sample, with one Fermi level, in the limit of few defects. A defect that moves the Fermi level also moves all the peaks together, which isn't counted. A charged defect's own potential is counted, with no screening by free carriers or by a nearby defect of the other sign. The initial-state part is from the Kohn–Sham core level in the ground state, and the screening part is the rest, which is negative where the electrons screen the hole better than at the reference. The final state is the one that an SCF with a closed shell reached, and there are no satellites, widths or intensities. Few atoms lie beside a dilute defect, so a shift doesn't show that its peak could be seen. A small v is a vacancy.", "lab_check": "This method missed its lab check, whose mark was a mean miss of 25%. On 36 shifts of a host's atom with one or two known bonds changed, r²SCAN's mean miss was 0.63 eV, or 56% of the measured shifts' mean size (59% in HSE06 and 52% in PBEsol). Of the 34 that were measured at 0.3 eV or more, it gave 33 the right sign and 1 almost no shift, but it gave the smaller shift of Si–H in silicon the wrong sign. All are lines of O, C, Si, Ge or As, so no metal's line was checked, and none was measured at a lone defect in a bulk crystal. They are of the same bond at a surface, at an interface or in a film, where its strain, screening and charge differ. Our shift was too large in 13 of the 14 where our defect was charged (mostly O–H), and too small in 15 of the 22 where it was neutral. On 6 shifts between two forms of a guest, mostly in heavily doped or implanted samples, r²SCAN's mean miss was 2.55 eV (89%), with every sign right. Most of that miss is from two shifts in SiO₂ between forms of opposite charge, which it made about 2.5 times too large.", "known_error": "In our tests in r²SCAN, a cell about twice as large moved 35 shifts at 16 charged defects by a mean 0.02 eV (1.5% of their mean size) and at most 0.08, and 12 shifts at 6 neutral ones by a mean 0.04 eV (6%) and at most 0.15, at a deep defect in silicon. A cutoff of 600 eV with harder PAW files for the light elements moved 20 shifts by a mean 0.01 eV (0.7%). Like atoms' core levels in the perfect cells differ by up to 0.04 eV, and mostly by under 0.01, so a shift of under 0.1 eV means little. Searching 61 defects again, with three times the random moves, found a lower state at 7 of their 183 stable charges (4%).", "notes": ["La's own line isn't given, as charge that falls into its 4f shell splits that line.", "In our test on one pair of gas molecules, the frozen core of this PAW file for Ta made the Ta 4f shift 16% larger than all-electron ΔSCF's in PySCF."], "lines": [{"line": "Ta 4f", "atom": "Ta2", "which": "the defect's own Ta", "neighbours_in_r²SCAN": "7 O at 1.88 to 2.24 Å", "Bader_charge_in_r²SCAN_e": 2.92, "against": "the line of Ta_Hf(+1) in the same crystal", "shift_eV": {"r²SCAN": -0.25, "HSE06": -0.27, "PBEsol": -0.24}, "agreement_between_methods": "The three methods agree on the sign. They span 0.03 eV, or 12% of their mean size.", "parts_in_r²SCAN_eV": {"initial_state": -0.27, "screening": 0.02}, "alignment_and_images_included_in_r²SCAN_eV": -0.06, "reference_sites_in_r²SCAN": [{"neighbours": "7 O at 1.93 to 2.21 Å", "Bader_charge_e": 2.94}]}, {"line": "O 1s", "atom": "O3", "which": "the O whose bonds the defect changes most, or one of several such, which is on or near a site of its own, 1.9 Å from the nearest part of the defect", "neighbours_in_r²SCAN": "1 Ta at 1.88 Å, 1 Zr at 2.22 Å and 1 La at 2.43 Å", "Bader_charge_in_r²SCAN_e": -1.23, "against": "the line of O on the same kind of site in the perfect crystal", "shift_eV": {"r²SCAN": 0.33, "HSE06": 0.34, "PBEsol": 0.31}, "shift_from_the_mean_line_of_all_its_sites_eV": {"r²SCAN": 0.11, "HSE06": 0.1, "PBEsol": 0.08}, "agreement_between_methods": "The three methods agree on the sign. They span 0.03 eV, or 9% of their mean size.", "parts_in_r²SCAN_eV": {"initial_state": 0.48, "screening": -0.15}, "alignment_and_images_included_in_r²SCAN_eV": 0.02, "reference_sites_in_r²SCAN": [{"share": 0.25, "neighbours": "2 Hf at 2.12 to 2.24 Å and 2 Zr at 2.15 to 2.26 Å", "Bader_charge_e": -1.34, "shift_from_the_mean_eV": 0.21}, {"share": 0.25, "neighbours": "2 Hf at 2.13 to 2.25 Å and 2 Zr at 2.13 to 2.26 Å", "Bader_charge_e": -1.34, "shift_from_the_mean_eV": 0.23}, {"is_this_atom's": true, "share": 0.25, "neighbours": "2 Hf at 2.04 to 2.13 Å and 1 Zr at 2.17 Å", "Bader_charge_e": -1.32, "shift_from_the_mean_eV": -0.22}, {"share": 0.25, "neighbours": "2 Zr at 2.04 to 2.16 Å and 1 Hf at 2.13 Å", "Bader_charge_e": -1.32, "shift_from_the_mean_eV": -0.22}]}, {"line": "O 1s", "atom": "O9", "which": "of the O at and around the defect, the one with the largest negative initial-state shift, which is on or near a site of its own, 2.2 Å from the nearest part of the defect", "neighbours_in_r²SCAN": "1 Zr at 2.02 Å, 1 Hf at 2.05 Å and 1 La at 2.22 Å", "Bader_charge_in_r²SCAN_e": -1.3, "against": "the line of O on the same kind of site in the perfect crystal", "shift_eV": {"r²SCAN": -0.27, "HSE06": -0.28, "PBEsol": -0.24}, "shift_from_the_mean_line_of_all_its_sites_eV": {"r²SCAN": -0.49, "HSE06": -0.52, "PBEsol": -0.47}, "agreement_between_methods": "The three methods agree on the sign. They span 0.04 eV, or 15% of their mean size.", "parts_in_r²SCAN_eV": {"initial_state": -0.3, "screening": 0.03}, "alignment_and_images_included_in_r²SCAN_eV": 0.02, "reference_sites_in_r²SCAN": [{"share": 0.25, "neighbours": "2 Hf at 2.12 to 2.24 Å and 2 Zr at 2.15 to 2.26 Å", "Bader_charge_e": -1.34, "shift_from_the_mean_eV": 0.21}, {"share": 0.25, "neighbours": "2 Hf at 2.13 to 2.25 Å and 2 Zr at 2.13 to 2.26 Å", "Bader_charge_e": -1.34, "shift_from_the_mean_eV": 0.23}, {"is_this_atom's": true, "share": 0.25, "neighbours": "2 Hf at 2.04 to 2.13 Å and 1 Zr at 2.17 Å", "Bader_charge_e": -1.32, "shift_from_the_mean_eV": -0.22}, {"share": 0.25, "neighbours": "2 Zr at 2.04 to 2.16 Å and 1 Hf at 2.13 Å", "Bader_charge_e": -1.32, "shift_from_the_mean_eV": -0.22}]}], "structure_in_r²SCAN": {"shape": "One La lies on a 7-fold site of Hf, with 8 O at 2.22 to 2.97 Å. One Ta lies on a 7-fold site of Hf, with 7 O at 1.88 to 2.24 Å. Those two atoms are 3.83 Å apart.", "largest_force_eV_per_Å": 0.03, "triplet_above_the_closed_shell_at_this_structure_and_k_point_eV": 4.43, "nearest_and_most_shifted_atoms": {"columns": "atom, x, y and z (Å from the defect's middle), Bader charge (e), and initial-state shift (eV; O 1s, Ta 4f and Zr 3d) from its own site in the perfect crystal, or for one of the defect's own atoms from its reference", "rows": ["La1 -1.388 -1.318 0.030 +2.15 –", "Ta2 1.388 1.318 -0.030 +2.92 -0.27", "O3 0.612 -0.206 -0.801 -1.23 +0.48", "O4 2.357 2.615 -1.249 -1.30 +0.46", "O5 1.853 0.315 1.682 -1.30 +0.29", "O6 0.024 2.234 1.197 -1.32 +0.35", "O7 3.125 0.357 -0.661 -1.29 +0.20", "O8 2.605 2.653 1.227 -1.33 +0.19", "O9 -2.274 0.496 -0.887 -1.30 -0.30", "O10 -0.217 2.278 -1.271 -1.33 +0.04", "O11 -2.789 -2.542 1.366 -1.32 -0.21", "O12 -0.689 -0.384 2.105 -1.30 -0.19", "O13 -0.108 -2.849 -1.336 -1.35 -0.25", "O14 -2.994 -2.533 -1.335 -1.33 -0.13", "O15 0.036 -2.834 1.349 -1.32 -0.21", "O16 -3.317 0.215 1.684 -1.34 +0.12", "Zr17 -1.632 1.324 -2.614 +2.66 -0.21"]}, "references": {"Ta_Hf(+1)": "One Ta lies on a 7-fold site of Hf, with 7 O at 1.93 to 2.21 Å."}, "primitive_cell_Å": ["0.0000 5.0511 0.0000", "-0.0077 0.0000 5.0781", "5.2654 0.0000 -0.0080"], "supercell_matrix": [[-2, 1, -1], [1, -2, -1], [-1, -2, 1]], "nearest_image_Å": 12.5}, "run_times": ["r²SCAN relaxation in VASP, with core levels and a triplet's single point, 2 runs (144 atoms): 1,055 to 1,167 s each on 16 vCPUs (AMD EPYC, Intel Xeon).", "r²SCAN relaxation of the perfect cell in VASP, with core levels (144 atoms): 748 s on 16 vCPUs (AMD EPYC).", "r²SCAN single point in VASP, and its Bader charges in critic2, 3 runs (144 atoms): 243 to 483 s each on 16 vCPUs (AMD EPYC).", "r²SCAN single points without a core hole and with each, in VASP, from a semilocal warm-up, 3 runs (144 atoms): 476 to 1,578 s each on 16 vCPUs (AMD EPYC, Intel Xeon).", "HSE06 single point without a core hole, in VASP, from a semilocal warm-up, 3 runs (144 atoms): 1,276 to 1,738 s each on 16 vCPUs (AMD EPYC, Intel Xeon).", "HSE06 single point with a core hole, in VASP, from a semilocal warm-up, 8 runs (144 atoms): 953 to 2,226 s each on 16 vCPUs (AMD EPYC, Intel Xeon).", "PBEsol single points without a core hole and with each, in VASP, from a semilocal warm-up, 3 runs (144 atoms): 362 to 515 s each on 16 vCPUs (AMD EPYC, Intel Xeon).", "PBEsol single point without a core hole, in VASP, from a semilocal warm-up (144 atoms): 122 s on 16 vCPUs (AMD EPYC)."]}